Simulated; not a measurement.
{"formula": "Sr2CoC4", "space_group": "P-1", "property": "electric field gradients and quadrupole couplings", "method": {"name": "r²SCAN", "program": "dft", "known_error": "In our tests on 74 crystals, none a known magnet or with a U, 83 quadrupole couplings lay typically 10% from the measured ones, but small ones can be far off, and in four salts with nearly degenerate d orbitals Fe's Mössbauer splittings were mostly 1.6 to 3 times too large."}, "notes": ["The gradients are for atoms at rest. Vzz is the tensor's principal value of largest size. A coupling is the size of eQVzz/h, for the isotope's tabulated quadrupole moment Q (Stone, IAEA, INDC(NDS)-0833, 2021). A site's number counts its element's sites in the structure's order.", "The gradients are those of the magnetic state, whose order, uneven filling of the orbitals or slight distortion can give a site a gradient or an asymmetry that the structure's symmetry forbids. Where it makes a site's atoms differ, the largest is given. An NQR line leaves out the hyperfine field of that order, which would split it.", "The remaining notes are on the crystal's structure and ground state.", "r²SCAN puts the magnetic metals Cr, Fe and Co too low in energy beside many of their compounds, so one that has been made can seem unstable, most of all where that element is among its competing phases.", "In an intermetallic compound, boride, carbide or silicide of a transition metal, the gap in r²SCAN can be too wide as well as too narrow.", "r²SCAN can choose the wrong magnetic order, or give one to a crystal that really has none."], "structure": {"cell": {"a": 5.365, "b": 7.059, "c": 7.276, "alpha": 64.21, "beta": 68.86, "gamma": 70.33}, "sites": [["Sr", "2i", 0.143, 0.1865, 0.0351], ["Sr", "2i", 0.3438, 0.4781, 0.3166], ["Co", "2i", 0.2477, 0.0034, 0.4966], ["C", "2i", 0.0392, 0.7614, 0.5758], ["C", "2i", 0.141, 0.5678, 0.6882], ["C", "2i", 0.3671, 0.814, 0.9392], ["C", "2i", 0.4441, 0.9222, 0.7413]], "relaxed_in": "r²SCAN", "starting_structure": "a calculated one from the Alexandria database"}, "values": {"sites": {"Sr1": {"Vzz_1e21_V_per_m2": -3.03, "asymmetry": 0.45, "isotope": "87Sr", "quadrupole_coupling_size_MHz": 22.4, "highest_NQR_line_MHz": 3.67}, "Sr2": {"Vzz_1e21_V_per_m2": -3.81, "asymmetry": 0.35, "isotope": "87Sr", "quadrupole_coupling_size_MHz": 28.1, "highest_NQR_line_MHz": 4.64}, "Co": {"Vzz_1e21_V_per_m2": 5.7, "asymmetry": 0.21, "Vzz_axis": "at 69° to its shortest bond (to C)", "isotope": "59Co", "quadrupole_coupling_size_MHz": 57.9, "highest_NQR_line_MHz": 12.3}, "C1": {"Vzz_1e21_V_per_m2": -5.06, "asymmetry": 0.15}, "C2": {"Vzz_1e21_V_per_m2": -4.24, "asymmetry": 0.25}, "C3": {"Vzz_1e21_V_per_m2": -4.5, "asymmetry": 0.15}, "C4": {"Vzz_1e21_V_per_m2": -5.34, "asymmetry": 0.13}}}, "ground_state": {"method": "r²SCAN", "program": "dft", "energy_above_hull_meV_per_atom": 106, "magnetic_order": "antiferromagnetic"}, "notes_on_the_results": {"notes": ["By Löwdin's projections, Co's d orbitals hold 7.79 electrons, and dxy + dx²−y² − (dxz + dyz)/2 − dz² is +0.15, with z along the axis of Vzz. These counts move charge from anions to cations, so they compare only between sites with like neighbours, and to about 0.03 electron. A positive imbalance makes Vzz more positive, but uneven p orbitals, which aren't counted, often outweigh it.", "The remaining notes are on the crystal's structure and ground state.", "The crystal's relaxation began in space group Ibam with 14 atoms in the primitive cell, and didn't keep that symmetry."]}, "run_times": {"this_property": ["r²SCAN single point with electric field gradients (28 atoms, 100 k-points, spin-polarised): 28 s on 16 vCPUs (AMD EPYC).", "r²SCAN single point (28 atoms, 100 k-points, spin-polarised): 38 s on 16 vCPUs (AMD EPYC).", "Together these used 18 vCPU-minutes."]}}